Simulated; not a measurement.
{"formula": "Rb3VO3S", "space_group": "P2_1/m", "property": "refractive index and optical absorption", "method": {"name": "r²SCAN by independent particles, moved to HSE06's gap, without excitons, local fields, phonons or spin–orbit coupling", "program": "dft", "known_error": "In our tests on 54 crystals with direct gaps over 1.2 eV, it missed the refractive index measured below the gap by 3% on average, while Abbe numbers were about a quarter too high, and absorption near the edge was often only half the measured."}, "notes": ["The onsets share the error of HSE06's gap. In our tests on 35 oxides of early transition metals to which it gave over 4 eV, HSE06's gap was always wider than the measured one, mostly an edge of absorption, by 1.0 eV on average.", "The remaining notes are on the crystal's structure and ground state.", "In a chromate or an alkali metal's vanadate, the gap in r²SCAN can be too wide, as four were by 15 to 23% in our tests."], "structure": {"cell": {"a": 6.725, "b": 6.073, "c": 9.164, "beta": 101.48}, "sites": [["Rb", "2e", 0.1806, 0.25, 0.0312], ["Rb", "2e", 0.2449, 0.25, 0.509], ["Rb", "2e", 0.7072, 0.25, 0.2272], ["V", "2e", 0.8067, 0.25, 0.7076], ["O", "2e", 0.692, 0.25, 0.5262], ["O", "4f", 0.0466, 0.5234, 0.2521], ["S", "2e", 0.5729, 0.25, 0.8515]], "relaxed_in": "r²SCAN", "starting_structure": "a guess, made by putting other elements into another crystal's structure, and relaxing or resizing it with learned potentials"}, "values": {"refractive_index_at_long_wavelengths": 1.81, "electronic_permittivity": 3.28, "refractive_index_at_589_nm": 1.86, "refractive_index_at_589_nm_by_polarisation": {"along b": 1.82, "at 49° from c": 1.83, "at 37° from a": 1.92}, "birefringence_at_long_wavelengths": 0.072, "birefringence_at_589_nm": 0.101, "abbe_number": 22, "onset_of_direct_absorption_at_1_per_μm_eV": 4.44, "onset_above_band_gap_eV": 0.05, "onset_of_direct_absorption_at_10_per_μm_eV": 4.49, "direct_absorption_at_589_nm_per_μm": 0, "efficiency_of_an_ideal_solar_cell_0.5_μm_thick_by_direct_absorption_percent": 0.0}, "ground_state": {"method": "r²SCAN", "program": "dft", "energy_above_hull_meV_per_atom": 0, "magnetic_order": "none"}, "notes_on_the_results": {"notes": ["Every transition is moved up by 0.92 eV, which makes the least direct gap 4.39 eV, as in HSE06. That is also its band gap, to within 0.02 eV.", "The transition across r²SCAN's least direct gap, at Γ, is forbidden or nearly so: its Kane energy 2|p|²/m is under 0.01 eV. The first transition at that point whose mean Kane energy is 1 eV or more lies 0.14 eV higher. But absorption is strong just above that gap, so the transition across the least direct gap doesn't describe the edge.", "Some polarisation reaches 1 per μm at 4.43 eV, and at 4.54 eV all of them do, a spread of 0.11 eV. The first polarisation lies at 27° from a and the last at 40° from c, 88° apart.", "Up to 11 eV, the mean ε₂, smoothed by 0.1 eV, has 6 peaks, of which the lowest in energy and the most prominent are 3.3 at 4.7 eV, 1.7 at 5.5 eV, 6.0 at 6.7 eV and 3.7 at 9.0 eV."]}, "run_times": {"this_property": ["HSE06 single point with band energies (16 atoms, 18 k-points, bands at 8 k-points): 14 s on 16 vCPUs (AMD EPYC).", "r²SCAN single point with independent-particle optics (16 atoms, 48 k-points, 143 bands, k·p interpolation between the k-points): 73 s on 4 vCPUs (Intel Xeon).", "r²SCAN single point with independent-particle optics (16 atoms, 48 k-points, 1 k-point for the optics, 41 empty bands): 25 s on 4 vCPUs (AMD EPYC).", "Together these used 10 vCPU-minutes."]}}